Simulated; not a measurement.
{"formula": "La3Ag8Al3", "space_group": "C2/m", "property": "optical response and colour of a metal", "method": {"name": "r²SCAN", "program": "dft", "known_error": "In our tests on 21 metals, its reflectance near 633 nm missed the measured one by 4 percentage points in the median, but by 19 to 28 in copper, TiN and AuAl₂, and in an earlier test by 38 in VN."}, "notes": ["The spectrum is that of independent particles, without local fields or spin–orbit coupling. The free electrons' damping isn't calculated, but taken as 0.1 eV. The transitions between bands are smeared by 0.1 eV, and their lifetimes, which would smooth peaks and dips, are left out.", "A reflectance is a flat surface's at normal incidence, and the colour is that of its mirror reflection in daylight. They and ε are means over polarisations. The film is free-standing and has that mean ε, and the sunlight is AM1.5G. The sphere is far smaller than the wavelength, and a value for a range is a mean over photon energy.", "r²SCAN puts the filled d bands of Ag too high, so any transitions from them begin too low, in a true metal by some tenths of an eV. r²SCAN misplaces the f levels of La, so the transitions from or to them are unreliable.", "The lowest plasmon is taken as the first energy at which ε₁ rises through zero with an ε₂ under 2, or under 5 if that zero is sharp. The strongest peak of energy loss can lie far higher. Over 8 eV ε₁ often grazes zero, so the plasmon can be many eV wide, and another zero could have counted. Its energy hasn't been tested against measurement."], "structure": {"cell": {"a": 16.558, "b": 4.672, "c": 9.343, "beta": 123.47}, "sites": [["La", "2a", 0, 0, 0], ["La", "4i", 0.2977, 0, 0.2896], ["Ag", "4i", 0.1253, 0, 0.8376], ["Ag", "4i", 0.1375, 0, 0.4226], ["Ag", "4i", 0.3436, 0, 0.9725], ["Ag", "4i", 0.4944, 0, 0.6732], ["Al", "2c", 0, 0, 0.5], ["Al", "4i", 0.3351, 0, 0.6825]], "relaxed_in": "r²SCAN", "starting_structure": "a calculated one from the Alexandria database"}, "values": {"unscreened_plasma_energy_of_free_electrons_eV": 3.29, "least_unscreened_plasma_energy_over_polarisations_eV": 2.63, "polarisation_of_plasmon_and_onset": "in the direction in which the crystal conducts best", "lowest_plasmon_eV": 10.85, "interband_onset_eV": null, "reflectance_percent": {"450 nm": 54, "550 nm": 60, "633 nm": 61, "650 nm": 60}, "permittivity_at_633_nm": {"ε1": -6.7, "ε2": 18}, "interband_ε2": {"0.5 eV": 90, "0.75 eV": 50, "1 eV": 36, "1.25 eV": 27, "1.5 eV": 22, "2 eV": 17, "3 eV": 7.6, "5 eV": 6.6}, "plasmonic_quality_−ε1/ε2_at_633_nm": 0.38, "colour_CIELAB": {"L*": 82, "a*": -1, "b*": 5, "C*": 5}, "sunlight_absorbed_by_an_opaque_piece_percent": 37, "daylight_through_a_10_nm_film_percent": 29, "width_of_hyperbolic_range_eV": 0.0, "absorption_of_a_small_sphere_in_water_um2_per_um3": {"400 to 700 nm": 24, "700 to 1350 nm": 5.4}, "mean_interband_ε2_from_800_to_2500_nm": 41}, "ground_state": {"method": "r²SCAN", "program": "dft", "energy_above_hull_meV_per_atom": 30, "magnetic_order": "none"}, "notes_on_the_results": {"notes": ["The free electrons' plasma energy is 3.29 eV (3.8 along b, 3.3 at 56° from a and 2.6 at 23° from c). The plasmon is given for light polarised in the direction in which the crystal conducts best. That polarisation's ε₁ first rises through zero at 3.46 eV, but with an ε₂ of 5.7 that is too damped to count as a plasmon. The lowest zero that is sharp, or has little loss, is the plasmon at 10.85 eV.", "For light polarised in the direction in which the crystal conducts best, the ε₂ of the transitions between bands is already over 1 at 0.3 eV, the lowest energy that is looked at, so no onset is given. A clear window, in which it stays under 1 just above the plasmon, is looked for only where the plasmon lies under 5 eV.", "At 633 nm, depending on the polarisation, the reflectance runs from 59 to 63%, a contrast of 4 points.", "The absorption of a small sphere of it in water has no strong, clear peak between 0.5 and 5 eV, but rises to 68 μm² per μm³ by 5 eV. The sphere's plasmon needs ε₁ near −3.5 and a small ε₂.", "From 3.47 eV to 4.26 eV, ε₁ is negative for one polarisation and positive for another, and that is the widest of several such stretches. But to count as hyperbolic it has to be larger in size than ε₂ in both, and no such range is 0.05 eV wide. Within that stretch it comes nearest at 3.76 eV, where ε is −1.9 + 5.6i at 20° from c and 1.2 + 6.9i along b."]}, "run_times": {"this_property": ["r²SCAN single point with independent-particle optics (14 atoms, 225 k-points, 221 bands, k·p interpolation between the k-points): 98 s on 16 vCPUs (AMD EPYC)."]}}